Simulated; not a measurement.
{"material": "amorphous Si₇₅B₂₅ oxynitride with 50% N", "family": "silicate glasses and oxynitrides", "design": {"base": "Si", "second": "B", "second_percent": 25, "third": null, "third_percent": 0, "fourth": null, "fourth_percent": 0, "nitrogen": 50}, "nominal_atomic_percent": {"B": 10.0, "N": 30.0, "O": 30.0, "Si": 30.0}, "method": "One cell of this glass, which learned potentials quenched from the melt and DFT then relaxed. One cell's values scatter about the glass's. Springs kept the hot anions from pairing. So fast a quench leaves more disorder than a real glass has, and the composition may really crystallise or unmix. VASP then calculated the cells in r²SCAN+rVV10 at one k-point, without spin. A cell counts as relaxed if no force is over 0.15 eV/Å. A learned potential proposes how the ions follow a strain or a field, and directions in which it slides are pinned. That can leave one cell's modulus a fifth too high. The moduli are Voigt's averages, an upper bound. Neighbours are counted within 1.32 times the cation's usual distance to its three nearest anions, and their means are over the cations. The mean bond length averages each kind of bond's median. The formation energy is from the elements' crystals and molecules, whose runs had their own cutoff and k-meshes, with no correction. The electrons' responses are plain r²SCAN's. The spectrum is of independent electrons on a finer mesh, with the empty bands raised by HSE06's shift. Tauc's line is fitted where α is 30,000 to 200,000 per cm, and no gap is given where it ends well below the cells' lowest transitions. The index is at 633 nm, from ε∞ in a finite field, with that spectrum's dispersion.", "check_against_measurements": {"summary": "Against measurements on dense films and bulk glasses of oxides and oxynitrides, this method's mean error, and its root-mean-square error in a change, were: density 1% low and 5% (45 cases); Young's modulus 18% low and 21% (29 cases); index 1% high and 3% (34 cases); dielectric constant κ 3% low and 37% (76 cases); Tauc gap 13% low and 23% (31 cases, and 1 with no value). Over amorphous materials of all sorts, they were 1% high and 2% for 50 bond lengths, and 1% high and 13% for 53 coordination numbers. No formation energy or thermal conductivity was compared.", "properties": {"density": {"bar": "met", "least_change_taken_as_resolved": "12%"}, "Young's modulus": {"bar": "missed, with an error in a change of 21% (23% among films), against a bar of 11% and 64% for predicting no change", "least_change_taken_as_resolved": "26%"}, "refractive index": {"bar": "missed, with an error in a change of 4.1% among films, against a bar of 3.5% and 19% for predicting no change", "least_change_taken_as_resolved": "7%"}, "dielectric constant κ": {"bar": "missed, with an error in a change of 37% (45% among films), against a bar of 15% and 90% for predicting no change", "least_change_taken_as_resolved": "57%"}, "Tauc gap": {"bar": "missed, with an error in a change of 23%, against a bar of 9% and 39% for predicting no change", "least_change_taken_as_resolved": "26%"}, "mean bond length": {"bar": "missed, with an error in a change of 2.7% among films, against a bar of 2% and 22% for predicting no change", "least_change_taken_as_resolved": "4%"}, "mean coordination number": {"bar": "missed, with an error in a change of 13% (15% among films), against a bar of 10% and 69% for predicting no change", "least_change_taken_as_resolved": "17%"}}}, "caution": "Some of these results are doubtful; see the notes after them.", "atoms_in_the_cell": {"B": 10, "N": 30, "O": 30, "Si": 30}, "density_g_per_cm3": 2.788, "youngs_modulus_gpa": 174.68, "mean_coordination": 3.8, "mean_bond_length_angstrom": 1.643, "formation_energy_ev_per_atom": -1.86, "bulk_modulus_gpa": 116.386, "shear_modulus_gpa": 69.88, "failures": [], "structure_from_the_learned_potential": {"cubic_cell_side_angstrom": 10.338, "positions_angstrom": {"B": [[10.067, 0.649, 1.731], [7.848, 9.495, 1.396], [9.226, 5.344, 9.915], [2.206, 9.265, 7.903], [5.311, 3.912, 9.847], [6.47, 0.62, 3.006], [5.973, 5.263, 1.171], [1.084, 4.395, 3.459], [7.603, 2.248, 6.888], [9.596, 6.99, 4.161]], "N": [[1.15, 4.217, 4.835], [2.163, 6.347, 6.411], [5.078, 5.523, 5.984], [6.875, 3.479, 6.82], [0.893, 3.167, 2.679], [0.24, 0.443, 3.03], [2.976, 9.39, 2.123], [5.957, 8.373, 6.511], [8.249, 4.428, 9.39], [4.088, 8.162, 10.237], [5.096, 1.02, 2.827], [2.581, 10.095, 9.04], [8.235, 9.013, 8.158], [1.592, 8.799, 4.606], [9.366, 9.864, 5.658], [10.26, 0.413, 8.816], [4.11, 3.233, 9.867], [10.205, 4.836, 0.532], [2.619, 1.532, 0.947], [8.904, 2.027, 6.451], [7.684, 1.766, 9.732], [6.784, 4.22, 3.988], [10.26, 6.82, 5.436], [0.935, 8.807, 7.358], [6.81, 0.846, 6.639], [7.46, 1.33, 3.91], [6.162, 3.93, 0.7], [0.067, 1.673, 0.637], [8.45, 3.147, 1.809], [4.884, 2.697, 5.14]], "O": [[1.868, 2.348, 8.779], [9.557, 8.227, 3.509], [7.423, 6.048, 7.125], [9.03, 10.265, 1.11], [4.135, 8.228, 4.628], [3.207, 7.081, 2.619], [6.475, 7.185, 9.203], [5.725, 4.564, 8.713], [7.707, 8.476, 0.558], [9.152, 6.708, 9.568], [4.805, 0.27, 0.394], [1.661, 7.109, 0.619], [2.374, 4.518, 0.754], [3.946, 3.394, 2.472], [4.078, 6.43, 8.306], [8.94, 5.963, 3.511], [9.166, 3.321, 4.368], [3.136, 4.126, 7.36], [6.868, 6.88, 4.574], [2.797, 1.474, 3.769], [4.326, 1.838, 7.668], [4.428, 0.174, 5.674], [6.742, 6.003, 2.013], [6.945, 9.858, 2.312], [3.279, 8.748, 7.153], [4.898, 5.881, 0.557], [10.221, 4.31, 6.853], [1.128, 5.598, 2.793], [5.484, 9.827, 8.521], [0.745, 1.759, 5.226]], "Si": [[2.93, 8.42, 3.563], [0.021, 9.467, 4.217], [8.235, 0.813, 5.413], [10.172, 3.101, 5.66], [3.623, 5.621, 6.982], [9.136, 1.05, 9.882], [5.879, 4.047, 5.464], [4.931, 6.856, 9.597], [3.82, 0.468, 1.664], [0.781, 5.385, 5.947], [7.964, 7.805, 9.433], [1.274, 5.621, 1.164], [4.421, 8.952, 6.021], [3.209, 3.157, 0.997], [1.28, 7.772, 5.998], [1.212, 1.78, 3.668], [5.097, 1.471, 6.319], [9.804, 9.683, 7.506], [7.339, 5.774, 3.495], [6.334, 6.749, 6.092], [7.625, 3.207, 0.255], [7.21, 4.684, 8.03], [3.009, 7.896, 1.193], [4.224, 2.262, 3.623], [3.336, 2.914, 8.393], [4.231, 9.714, 9.54], [10.122, 3.291, 1.398], [1.561, 1.062, 9.754], [6.714, 9.558, 7.518], [7.909, 2.981, 3.461]]}}, "structure_relaxed_by_dft": {"cubic_cell_side_angstrom": 10.331, "positions_angstrom": {"B": [[10.047, 0.655, 1.738], [7.839, 9.464, 1.421], [9.221, 5.341, 9.902], [2.203, 9.263, 7.903], [5.299, 3.913, 9.832], [6.462, 0.603, 3.015], [5.965, 5.248, 1.167], [1.085, 4.393, 3.464], [7.599, 2.249, 6.89], [9.591, 6.98, 4.156]], "N": [[1.141, 4.215, 4.841], [2.16, 6.341, 6.413], [5.074, 5.528, 5.973], [6.878, 3.477, 6.812], [0.89, 3.168, 2.684], [0.243, 0.443, 3.029], [2.988, 9.376, 2.133], [5.957, 8.377, 6.502], [8.247, 4.43, 9.376], [4.096, 8.159, 10.233], [5.099, 1.024, 2.83], [2.575, 10.083, 9.045], [8.228, 9.017, 8.159], [1.597, 8.79, 4.602], [9.361, 9.843, 5.658], [10.256, 0.405, 8.823], [4.09, 3.247, 9.845], [10.196, 4.839, 0.532], [2.608, 1.537, 0.939], [8.905, 2.011, 6.461], [7.673, 1.77, 9.708], [6.778, 4.221, 3.982], [10.259, 6.815, 5.428], [0.937, 8.801, 7.358], [6.793, 0.848, 6.638], [7.454, 1.32, 3.909], [6.148, 3.919, 0.69], [0.056, 1.672, 0.641], [8.442, 3.152, 1.806], [4.881, 2.702, 5.136]], "O": [[1.853, 2.348, 8.752], [9.553, 8.219, 3.494], [7.423, 6.052, 7.104], [8.993, 10.277, 1.13], [4.127, 8.188, 4.638], [3.223, 7.058, 2.615], [6.476, 7.186, 9.196], [5.722, 4.569, 8.699], [7.737, 8.443, 0.576], [9.157, 6.705, 9.543], [4.793, 0.276, 0.404], [1.661, 7.118, 0.626], [2.37, 4.53, 0.756], [3.944, 3.399, 2.463], [4.078, 6.436, 8.295], [8.934, 5.951, 3.509], [9.159, 3.297, 4.37], [3.137, 4.125, 7.339], [6.862, 6.89, 4.552], [2.803, 1.48, 3.761], [4.315, 1.829, 7.654], [4.421, 0.172, 5.641], [6.746, 5.992, 1.996], [6.927, 9.807, 2.338], [3.276, 8.754, 7.142], [4.886, 5.876, 0.557], [10.209, 4.306, 6.861], [1.125, 5.6, 2.796], [5.477, 9.821, 8.52], [0.756, 1.754, 5.235]], "Si": [[2.934, 8.395, 3.564], [0.025, 9.457, 4.212], [8.233, 0.803, 5.414], [10.158, 3.087, 5.672], [3.627, 5.621, 6.973], [9.12, 1.05, 9.873], [5.878, 4.049, 5.46], [4.931, 6.851, 9.592], [3.808, 0.479, 1.675], [0.775, 5.381, 5.953], [7.967, 7.801, 9.427], [1.268, 5.629, 1.166], [4.419, 8.948, 6.012], [3.2, 3.163, 0.989], [1.286, 7.769, 5.998], [1.214, 1.777, 3.67], [5.086, 1.465, 6.302], [9.8, 9.675, 7.501], [7.332, 5.773, 3.482], [6.332, 6.757, 6.075], [7.615, 3.21, 0.244], [7.211, 4.687, 8.016], [3.023, 7.888, 1.194], [4.23, 2.271, 3.617], [3.327, 2.911, 8.374], [4.227, 9.711, 9.539], [10.116, 3.294, 1.402], [1.559, 1.059, 9.734], [6.707, 9.557, 7.521], [7.901, 2.98, 3.458]]}}, "notes_on_the_results": {"known_limit": "Over the 6 cells of amorphous Si₇₅B₂₅ oxynitride with 50% N, 5 of the 60 B atoms have only two neighbours. The learned potential's fast quench often leaves such atoms, so boron's coordination here, and the properties that depend on it, needn't be a real glass's."}, "run_times": ["melt and quench on the learned potential PET-MAD-S 1.6 (with VASP's single points, to correct its pressure), 4 runs (100 atoms): 4,606 to 8,856 s each on 4 vCPUs (AMD EPYC, Intel Xeon).", "r²SCAN+rVV10 relaxation in VASP, 6 runs (100 atoms): 259 to 733 s each on 16 vCPUs (AMD EPYC, Intel Xeon).", "r²SCAN response to a field in VASP, 4 runs (100 atoms): 378 to 1,490 s each on 16 vCPUs (AMD EPYC, Intel Xeon).", "r²SCAN+rVV10 force constants in VASP, 4 runs (100 atoms): 385 to 553 s each on 16 vCPUs (AMD EPYC, Intel Xeon).", "r²SCAN+rVV10 elastic constants in VASP, 6 runs (100 atoms): 473 to 1,357 s each on 16 vCPUs (AMD EPYC, Intel Xeon).", "HSE06 levels in VASP, 4 runs (100 atoms): 95 to 136 s each on 16 vCPUs (AMD EPYC).", "r²SCAN optical spectrum in VASP, 4 runs (100 atoms): 308 to 570 s each on 16 vCPUs (AMD EPYC, Intel Xeon).", "melt and quench on the learned potential PET-MAD-S 1.6, 2 runs (100 atoms): 6,981 to 7,283 s each on 4 vCPUs (AMD EPYC)."]}